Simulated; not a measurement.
{"formula": "SrPd6As2", "space_group": "P4/mmm", "property": "relaxed structure and formation energy", "method": {"name": "r²SCAN", "program": "dft", "known_error": "On compounds other than oxides and halides in our tests, it missed measured formation enthalpies by 0.06 eV per atom and volumes by 1.6% on average. Its competing phases and elements may have used any of our builds. Put on one zero, their energies agreed within 0.13 meV per atom in nine of ten, but about one magnetic run in fifty ended in another state."}, "notes": ["A learned potential took the relaxation's first steps, and DFT finished it. No distortion of lower symmetry was looked for, except any that an order of spins or orbitals brings, so the crystal may be unstable against one.", "The hull is built from a list of measured and predicted phases of these elements, in the same method. Most of those were relaxed by a learned potential and then loosely by DFT, which in a few left the potential's cell as it was.", "In our tests the cohesive energies of 22 transition metals missed by 0.4 eV per atom on average, and a compound carries its elements' errors in proportion.", "The states at the Fermi level are averaged over about 0.1 eV.", "A label such as Pd1 counts that element's sites, in the structure's order.", "The formation energy is relative to fcc Sr (ferromagnetic in r²SCAN, unlike the real metal; the moments lower that metal by about 8 meV per Sr atom), fcc Pd (ferromagnetic in r²SCAN, unlike the real metal; the moments lower that metal by about 10 meV per Pd atom) and black As (not its usual form).", "Our list of phases has no other structure of this formula, so none was compared."], "structure": {"cell": {"a": 4.34, "c": 8.53}, "sites": [["Sr", "1a", 0, 0, 0], ["Pd", "1b", 0, 0, 0.5], ["Pd", "1d", 0.5, 0.5, 0.5], ["Pd", "4i", 0, 0.5, 0.2981], ["As", "2h", 0.5, 0.5, 0.1651]], "relaxed_in": "r²SCAN", "before_relaxation": {"source": "a calculated one from the Alexandria database", "space_group": "P4/mmm", "cell": {"a": 4.463, "c": 8.289}, "sites": [["Sr", "1a", 0, 0, 0], ["Pd", "1b", 0, 0, 0.5], ["Pd", "1d", 0.5, 0.5, 0.5], ["Pd", "4i", 0, 0.5, 0.2969], ["As", "2h", 0.5, 0.5, 0.1667]]}}, "values": {"formation_energy_eV_per_atom": -0.504, "energy_above_hull_meV_per_atom": 83, "cohesive_energy_eV_per_atom": 4.07, "band_gap_eV": 0.0, "states_at_fermi_level_per_eV_per_atom": 0.61, "unenhanced_sommerfeld_coefficient_mJ_per_K2_per_mol_of_atoms": 1.45, "density_g_per_cm3": 9.05, "volume_Å3_per_atom": 17.85, "magnetic_order": "none", "dimensions_of_bonding": 3, "is_polar": false, "nearest_neighbours_Å": {"Pd–As": 2.45, "Pd–Pd": 2.77, "Sr–Pd": 3.34}, "neighbours": {"Sr": "8 Pd at 3.34 Å and 8 As at 3.38 Å", "Pd1": "12 Pd (8 at 2.77 and 4 at 3.07 Å) [distorted cuboctahedron]", "Pd2": "12 Pd (8 at 2.77 and 4 at 3.07 Å) and 2 As at 2.86 Å", "Pd3": "2 As at 2.45 Å (125° apart), 8 Pd (4 at 2.77 and 4 at 3.07 Å) and 2 Sr at 3.34 Å", "As": "5 Pd (4 at 2.45 and 1 at 2.86 Å), 1 As at 2.82 Å and 4 Sr at 3.38 Å"}, "lowest_mixture_of_other_formulas": [{"formula": "SrPd3As", "space_group": "I4_1md", "share_of_atoms": 0.556, "formation_energy_eV_per_atom": -0.761, "structure_is_by_analogy": true}, {"formula": "Pd3As", "space_group": "I-4", "share_of_atoms": 0.444, "formation_energy_eV_per_atom": -0.368, "structure_is_from": "the Materials Project"}], "energy_above_that_mixture_meV_per_atom": 83}, "notes_on_the_results": {"notes": ["Through its 8 As, Sr shares faces with 4 Sr, and edges with 4 Sr. That count leaves out Pd.", "No lower state came from starting with parallel spins."]}, "run_times": {"relaxation_and_ground_state": ["The learned potential PET-MAD, first guess at the structure, which DFT may not use (9 atoms): 9 s on 4 vCPUs (AMD EPYC).", "r²SCAN single point, 5 runs (9 atoms): from 12 s (75 k-points, spin-polarised) to 30 s (512 k-points) on 4 vCPUs (Intel Xeon), summing to 92 s.", "r²SCAN relaxation (9 atoms, 216 k-points, 6 steps): 12 s on 4 vCPUs (AMD EPYC).", "r²SCAN single point with band energies (9 atoms, 294 k-points, bands at 144 k-points): 12 s on 16 vCPUs (Intel Xeon).", "Together these used 11 vCPU-minutes."]}}